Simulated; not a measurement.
{"formula": "BiScV2O8", "space_group": "P-3m1", "property": "refractive index and optical absorption", "method": {"name": "r²SCAN by independent particles, moved to HSE06's gap, without excitons, local fields, phonons or spin–orbit coupling", "program": "dft", "known_error": "In our tests on 54 crystals with direct gaps over 1.2 eV, it missed the refractive index measured below the gap by 3% on average, while Abbe numbers were about a quarter too high, and absorption near the edge was often only half the measured."}, "notes": ["If p, d or f levels of Bi form a band edge, spin–orbit coupling mixes them, which can shrink the spread between polarisations.", "The onsets share the error of HSE06's gap. In our tests on 25 oxides of early transition metals to which it gave 2 to 4 eV, HSE06 missed the measured gap, mostly an edge of absorption, by 0.4 eV on average, and was usually too wide.", "The remaining notes are on the crystal's structure and ground state.", "With spin–orbit coupling a gap in r²SCAN is usually too narrow, so it needn't be nearer the real one than the gap without."], "caution": "Some of these results are doubtful; see the notes after them.", "values": {"refractive_index_at_long_wavelengths": 2.1, "electronic_permittivity": 4.43, "refractive_index_at_589_nm": 2.18, "refractive_index_at_589_nm_by_polarisation": {"across c": 2.15, "along c": 2.23}, "birefringence_at_long_wavelengths": 0.096, "birefringence_at_589_nm": 0.084, "abbe_number": 21, "onset_of_direct_absorption_at_1_per_μm_eV": 4.25, "onset_above_band_gap_eV": 0.27, "onset_of_direct_absorption_at_10_per_μm_eV": 4.4, "direct_absorption_at_589_nm_per_μm": 0, "efficiency_of_an_ideal_solar_cell_0.5_μm_thick_by_direct_absorption_percent": 0.0}, "structure": {"cell": {"a": 5.624, "c": 6.443}, "sites": [["Bi", "1a", 0, 0, 0], ["Sc", "1b", 0, 0, 0.5], ["V", "2d", "1/3", "2/3", 0.2072], ["O", "2d", "1/3", "2/3", 0.9558], ["O", "6i", 0.1615, 0.8385, 0.2845]], "relaxed_in": "r²SCAN", "starting_structure": "a calculated one from the Alexandria database"}, "ground_state": {"method": "r²SCAN", "program": "dft", "energy_above_hull_meV_per_atom": 84, "magnetic_order": "none"}, "notes_on_the_results": {"notes": ["Every transition is moved up by 0.95 eV, which makes the least direct gap 4.25 eV, as in HSE06. The band gap in HSE06 is 3.99 eV, and without phonons nothing is absorbed between the two.", "The transition across r²SCAN's least direct gap, at A, is allowed: its Kane energy 2|p|²/m is 1.47 eV, as a mean over polarisations (2.2 across c and 0.00 along c). That is summed over the 2 transitions within about 0.03 eV of the lowest.", "Some polarisation reaches 1 per μm at 4.25 eV, and at 4.45 eV all of them do, a spread of 0.20 eV. By axis, it is first reached at 4.25 eV across c and 4.45 eV along c.", "Up to 11 eV, the mean ε₂, smoothed by 0.1 eV, has peaks of 3.9 at 5.3 eV, 8.5 at 7.1 eV and 6.6 at 8.8 eV.", "Spin–orbit coupling, which is left out, narrows the least direct gap by 0.63 eV, and may move the onsets by as much.", "The remaining notes are on the crystal's structure and ground state.", "Without spin–orbit coupling, a wide gap in r²SCAN of an oxide of Bi is typically within about 10% of the measured edge of absorption."]}, "run_times": {"this_property": ["HSE06 single point with band energies (12 atoms, 36 k-points, bands at 4 k-points): 18 s on 16 vCPUs (AMD EPYC).", "r²SCAN single point with independent-particle optics (12 atoms, 5×5×5 k-mesh, 103 bands, k·p interpolation between the k-points): 34 s on 4 vCPUs (AMD EPYC).", "r²SCAN single point with independent-particle optics (12 atoms, 5×5×5 k-mesh, 1 k-point for the optics, 35 empty bands): 10 s on 4 vCPUs (AMD EPYC).", "Together these used 7.7 vCPU-minutes."]}}